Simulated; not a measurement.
{"formula": "CaY2F8", "space_group": "Cm", "property": "spin–orbit splittings at the band edges", "method": {"name": "r²SCAN with spin–orbit coupling", "program": "dft", "known_error": "In our tests on 11 semiconductors with no atom heavier than tellurium, r²SCAN's split-off energies were typically 5% under the measured ones (in Carrier and Wei, arXiv:cond-mat/0403409), while its gaps are usually too narrow, and its spin splittings have had only one test against measurement (Sakano et al., arXiv:1205.3005)."}, "notes": ["The bands, and so the gap, were made self-consistent with spin–orbit coupling, with no atom moved.", "Coordinates of k are in the reciprocal axes of the conventional cell.", "The remaining notes are on the crystal's structure and ground state.", "The gap of a halide in r²SCAN is typically 25 to 35% too narrow, by our tests."], "values": {"r²SCAN_gap_without_the_coupling_eV": 7.85, "r²SCAN_gap_with_the_coupling_eV": 7.85, "valence_top_at": "zone-boundary point k = (0, 1, 0.5)", "conduction_bottom_at": "Γ", "valence_spin_splitting_meV": 0, "valence_spin_splitting_coefficient_α_eV_Å": "under 0.05", "conduction_spin_splitting_meV": 0, "conduction_spin_splitting_coefficient_α_eV_Å": "under 0.05"}, "structure": {"cell": {"a": 6.845, "b": 10.056, "c": 4.247, "beta": 104.97}, "sites": [["Ca", "2a", 0, 0, 0], ["Y", "4b", 0.0122, 0.3195, 0.3708], ["F", "2a", 0.3835, 0, 0.0709], ["F", "2a", 0.648, 0, 0.6708], ["F", "4b", 0.0028, 0.2348, 0.8625], ["F", "4b", 0.2014, 0.1335, 0.4299], ["F", "4b", 0.3135, 0.3654, 0.2704]], "relaxed_in": "r²SCAN", "starting_structure": "a calculated one from the Alexandria database"}, "ground_state": {"method": "r²SCAN", "program": "dft", "energy_above_hull_meV_per_atom": 51, "magnetic_order": "none"}, "notes_on_the_results": {"notes": ["Without the coupling, neither edge is a threefold level that lies clear of the other bands, so no split-off energy is given.", "Spins at the valence edge: the band's two branches lie within 1 meV of each other. Near the zone-boundary point k = (0, 1, 0.5) they have no splitting that is linear in k, or one with a coefficient under 0.05 eV Å. The fit gives about 0.006, which is too small to be resolved here.", "Spins at the conduction edge: the band's two branches lie within 1 meV of each other. Near Γ they have no splitting that is linear in k, or one with a coefficient under 0.05 eV Å."]}, "run_times": {"this_property": ["r²SCAN+SOC single point with band energies (11 atoms, 80 k-points, with a search for the band edges over many further k-points): 22 s on 16 vCPUs (AMD EPYC)."]}}